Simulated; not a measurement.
{"series": "Scattering at the faces of W (bcc), with half of a further layer, as a strip between two straight steps", "what_changes": "the face", "about": "These values are gathered from the members' own records, and the series may have further members that aren't given here. A pair of members is compared in the methods that have both. The methods disagree on it if two put it in opposite orders, each by more than any stated margin, and it's otherwise too close to tell if one is within that margin. Signs are counted likewise. A percentage is null where the mean size is within the margin. Agreement between methods doesn't show that they're right.", "quantities": [{"quantity": "drift_lost", "methods_and_checks": ["Plane-wave PAW DFT in the DFT code gave the probabilities with which the face reflects each Bloch state at the Fermi level of a half-infinite crystal into each other one. Boltzmann's equation then gave what that costs a current along the face, with the crystal's own band velocities and one mean free path for all states. Nothing is fitted. Structures were relaxed in r²SCAN (with rVV10 under a sheet), in cells about 1 nm wide, but for steps and ordered layers. A learned potential first relaxed any defects and roughness, and annealed or melted any cover that was laid at random, which may have ordered. All methods share those structures. Faces and their endings were chosen by their geometry, and not by their energies. drift_lost is 0 for a face that keeps every electron's velocity along it, and 1 for a diffuse one, and it passes 1 where electrons are turned back. One minus it is the specularity that gives a thick film the same resistivity under Fuchs' boundary condition on this crystal's own Fermi surface. That isn't the one that the free-electron formula would fit, nor the share that keeps its wavevector. The added resistivity times the thickness is for one such face on a film that is much thicker than the mean free path, and doesn't depend on that path. Both are means over the current's directions in the face, unless one is named. A point defect's cross-section is the rise in drift_lost over the flat bare face's, times the area for each defect. The atoms are frozen. Left out are roughness on scales beyond the cell, any conduction by surface states or by a covering layer itself, collisions while an electron lingers at the face, and a thin film's own quantised bands. This method missed its lab check. The main method differed from 14 measured rises in resistivity of thin single-crystal films, of 6 elemental metals, by a factor of 1.8 on average (all too low), with a guessed roughness or cover and the other face diffuse. In the one magnet it was over fourfold too low. It differed from 12 measured effects of covering or roughening a face by a factor of 2.0 on average, and on differences between one metal's covers did hardly better than predicting none. Nearly all of those measurements are from one laboratory. No compound has a firm check. Earlier calculations of scattering at faces missed too. For adsorbates in eight small cells, a cutoff of 570 eV, a thicker slab and a denser self-consistent mesh each moved drift_lost by at most 1.5%, four times the summed k-points by at most 3% (but one bare face's by 7%), and a deeper and finer relaxation by at most 6%. Cells 1.5 times as wide moved it by at most 3% for four rough faces and by +13% for an oxidised one, and raised four lone adsorbates' cross-sections by 0 to 23%. A smearing of 0.2 eV can itself change a face's reflections. Quantum wave packets, in tight-binding models fitted to DFT, were run on wide unrelaxed films 4 to 10 nm thick, with a lifetime of 15 fs. Their rise over the bulk's resistivity was the following multiple of this model's for the same finite film: 1.07 to 1.4 for rough Cu(111) and Cu(100), 1.4 to 1.6 for rough Rh(111), 1.6 to 2.4 for rough Mo(100), 0.8 to 0.9 for flat Cu(111), 1.2 to 1.3 for flat Rh(111), and 1.6 to 1.9 for flat Mo(100). On flat Cu(100) they gave a rise of 2 to 4%, where this model gives under 0.5%."], "members": [{"member": "W(110)", "note": "A whole layer of the conductor is 2.24 Å thick. Its steps are about 12.9 Å apart.", "r²SCAN": 0.512, "PBEsol": 0.525, "LAK": 0.487, "PBEsol+SOC": 0.535}, {"member": "W(100)", "note": "A whole layer of the conductor is 1.58 Å thick. Its steps are about 12.7 Å apart. In this cell the flat bare face is reconstructed, with its outermost atoms 0.08 Å rms off the crystal's period. It may differ in another cell or when warm.", "r²SCAN": 0.77, "PBEsol": 0.749, "LAK": 0.757, "PBEsol+SOC": 0.75}], "agreement": {"margin": 0.02, "all methods": {"on_each_member's_sign": {"agree": 2, "disagree": 0}, "on_each_pair's_order": {"agree": 1, "disagree": 0}}, "PBEsol against r²SCAN": {"on_each_member's_sign": {"agree": 2, "disagree": 0}, "on_each_pair's_order": {"agree": 1, "disagree": 0}, "mean_difference": -0.004, "mean_absolute_difference_as_percent_of_the_mean_size": 2.7, "mean_absolute_difference_in_changes_between_members_as_percent_of_their_mean_size": 13.2}, "LAK against r²SCAN": {"on_each_member's_sign": {"agree": 2, "disagree": 0}, "on_each_pair's_order": {"agree": 1, "disagree": 0}, "mean_difference": -0.019, "mean_absolute_difference_as_percent_of_the_mean_size": 3.0, "mean_absolute_difference_in_changes_between_members_as_percent_of_their_mean_size": 4.7}, "PBEsol+SOC against r²SCAN": {"on_each_member's_sign": {"agree": 2, "disagree": 0}, "on_each_pair's_order": {"agree": 1, "disagree": 0}, "mean_difference": 0.0015, "mean_absolute_difference_as_percent_of_the_mean_size": 3.4, "mean_absolute_difference_in_changes_between_members_as_percent_of_their_mean_size": 16.7}}}, {"quantity": "one face's added resistivity times the film's thickness, in µΩ cm nm", "methods_and_checks": ["Plane-wave PAW DFT in the DFT code gave the probabilities with which the face reflects each Bloch state at the Fermi level of a half-infinite crystal into each other one. Boltzmann's equation then gave what that costs a current along the face, with the crystal's own band velocities and one mean free path for all states. Nothing is fitted. Structures were relaxed in r²SCAN (with rVV10 under a sheet), in cells about 1 nm wide, but for steps and ordered layers. A learned potential first relaxed any defects and roughness, and annealed or melted any cover that was laid at random, which may have ordered. All methods share those structures. Faces and their endings were chosen by their geometry, and not by their energies. drift_lost is 0 for a face that keeps every electron's velocity along it, and 1 for a diffuse one, and it passes 1 where electrons are turned back. One minus it is the specularity that gives a thick film the same resistivity under Fuchs' boundary condition on this crystal's own Fermi surface. That isn't the one that the free-electron formula would fit, nor the share that keeps its wavevector. The added resistivity times the thickness is for one such face on a film that is much thicker than the mean free path, and doesn't depend on that path. Both are means over the current's directions in the face, unless one is named. A point defect's cross-section is the rise in drift_lost over the flat bare face's, times the area for each defect. The atoms are frozen. Left out are roughness on scales beyond the cell, any conduction by surface states or by a covering layer itself, collisions while an electron lingers at the face, and a thin film's own quantised bands. This method missed its lab check. The main method differed from 14 measured rises in resistivity of thin single-crystal films, of 6 elemental metals, by a factor of 1.8 on average (all too low), with a guessed roughness or cover and the other face diffuse. In the one magnet it was over fourfold too low. It differed from 12 measured effects of covering or roughening a face by a factor of 2.0 on average, and on differences between one metal's covers did hardly better than predicting none. Nearly all of those measurements are from one laboratory. No compound has a firm check. Earlier calculations of scattering at faces missed too. For adsorbates in eight small cells, a cutoff of 570 eV, a thicker slab and a denser self-consistent mesh each moved drift_lost by at most 1.5%, four times the summed k-points by at most 3% (but one bare face's by 7%), and a deeper and finer relaxation by at most 6%. Cells 1.5 times as wide moved it by at most 3% for four rough faces and by +13% for an oxidised one, and raised four lone adsorbates' cross-sections by 0 to 23%. A smearing of 0.2 eV can itself change a face's reflections. Quantum wave packets, in tight-binding models fitted to DFT, were run on wide unrelaxed films 4 to 10 nm thick, with a lifetime of 15 fs. Their rise over the bulk's resistivity was the following multiple of this model's for the same finite film: 1.07 to 1.4 for rough Cu(111) and Cu(100), 1.4 to 1.6 for rough Rh(111), 1.6 to 2.4 for rough Mo(100), 0.8 to 0.9 for flat Cu(111), 1.2 to 1.3 for flat Rh(111), and 1.6 to 1.9 for flat Mo(100). On flat Cu(100) they gave a rise of 2 to 4%, where this model gives under 0.5%."], "members": [{"member": "W(110)", "note": "A whole layer of the conductor is 2.24 Å thick. Its steps are about 12.9 Å apart.", "r²SCAN": 7.44, "PBEsol": 7.04, "LAK": 7.94, "PBEsol+SOC": 8.43}, {"member": "W(100)", "note": "A whole layer of the conductor is 1.58 Å thick. Its steps are about 12.7 Å apart. In this cell the flat bare face is reconstructed, with its outermost atoms 0.08 Å rms off the crystal's period. It may differ in another cell or when warm.", "r²SCAN": 14.97, "PBEsol": 12.96, "LAK": 17.35, "PBEsol+SOC": 15.15}], "agreement": {"margin": 0.3, "all methods": {"on_each_member's_sign": {"agree": 2, "disagree": 0}, "on_each_pair's_order": {"agree": 1, "disagree": 0}}, "PBEsol against r²SCAN": {"on_each_member's_sign": {"agree": 2, "disagree": 0}, "on_each_pair's_order": {"agree": 1, "disagree": 0}, "mean_difference": -1.21, "mean_absolute_difference_as_percent_of_the_mean_size": 10.8, "mean_absolute_difference_in_changes_between_members_as_percent_of_their_mean_size": 21.4}, "LAK against r²SCAN": {"on_each_member's_sign": {"agree": 2, "disagree": 0}, "on_each_pair's_order": {"agree": 1, "disagree": 0}, "mean_difference": 1.44, "mean_absolute_difference_as_percent_of_the_mean_size": 12.9, "mean_absolute_difference_in_changes_between_members_as_percent_of_their_mean_size": 25.0}, "PBEsol+SOC against r²SCAN": {"on_each_member's_sign": {"agree": 2, "disagree": 0}, "on_each_pair's_order": {"agree": 1, "disagree": 0}, "mean_difference": 0.585, "mean_absolute_difference_as_percent_of_the_mean_size": 5.2, "mean_absolute_difference_in_changes_between_members_as_percent_of_their_mean_size": 10.8}}}]}